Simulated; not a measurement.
{"formula": "TeO2", "space_group": "Ima2", "property": "Bader charges", "method": {"name": "r²SCAN, with Bader's analysis of the density", "program": "our DFT code", "known_error": "In our tests on over 100 crystals, our DFT code's and VASP's mean charges of an element differed by 0.01 e in the median, and by about 0.3 e at most, in perchlorates, where our DFT code's match a calculation with all the electrons."}, "notes": ["Sites are numbered by element in the order of the structure's list, and are given only where an element's atoms differ by 0.05 e or more.", "A Bader charge is not an oxidation state: in a salt it's usually smaller, and in an alloy it also counts how the atoms share the space.", "Our own script averages the atoms' charges, and gives any maximum of the density on a bond between two like atoms of a non-metal or metalloid to those atoms.", "The values leave out spin–orbit coupling.", "The remaining notes are on the crystal's structure and ground state.", "The gap in r²SCAN is typically 20 to 30% too narrow, by our tests.", "With spin–orbit coupling a gap in r²SCAN is usually too narrow, so it needn't be nearer the real one than the gap without."], "values": {"mean_charges_e": {"Te": 2.45, "O": -1.22}, "charges_of_unlike_sites_e": {"Te1": 2.37, "Te2": 2.52}, "mean_basin_volumes_Å3": {"Te": 18.8, "O": 15.9}}, "structure": {"cell": {"a": 6.885, "b": 13.096, "c": 4.502}, "sites": [["Te", "4b", 0.25, 0.127, 0], ["Te", "4b", 0.25, 0.6437, 0.2071], ["O", "4b", 0.25, 0.5146, 0.517], ["O", "4b", 0.25, 0.7048, 0.5908], ["O", "8c", 0.0556, 0.148, 0.7104]], "relaxed_in": "r²SCAN", "starting_structure": "a calculated one from the Alexandria database"}, "ground_state": {"method": "r²SCAN", "program": "our DFT code", "energy_above_hull_meV_per_atom": 34, "magnetic_order": "none"}, "notes_on_the_results": {"notes": ["The remaining notes are on the crystal's structure and ground state.", "The crystal lies 34 meV per atom above another structure of this formula, a measured one (COD 1530871) in space group P4_32_12."]}, "run_times": {"this_property": ["Our DFT code, r²SCAN single point with Bader charges (12 atoms, 192 k-points): 24 s on 4 vCPUs (AMD EPYC)."]}}